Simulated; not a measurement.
{"formula": "V3Ni7", "space_group": "C2/m", "property": "orbital make-up of the electronic states", "method": {"name": "r²SCAN, with Löwdin's projections of the states", "program": "our DFT code", "known_error": "In our tests on 61 crystals, our DFT code and VASP agreed within 0.05 eV on a centre and 1 point on a share nine times in ten, but another choice of orbitals often changes a share by 10 to 60% of itself, and typically moves a centre by 0.1 eV, or by 0.3 for an early metal's d and 0.7 for a metal's p."}, "notes": ["Our DFT code projects the states on free atoms' orbitals, made orthogonal by Löwdin's method, and our own script averages over energy, so counts and shares are approximate.", "A shell's centre is the mean energy of the middle 80% of its filled states, over all its element's atoms, and its marks are the means around their 10% and 90% points. Its count includes its share of the bonds, so a formally empty shell has one too.", "Energies are from the Fermi level, and states are counted down to −12 eV, or −17 for V 3d. A shell may have gaps between its marks, so its centre is a mean and needn't be a level. Weight in a distant band can pull a mark far out, and the centre too.", "Densities of states are of both spins, and are converged to about 5%, except beside narrow peaks and in dips. Those at the Fermi level are averaged over about 0.1 eV, so beside a steep edge they take in its tail.", "The rest of the states lies in shells that aren't named, such as most elements' outer s, or in no orbital, as between the atoms. Most metals' empty p shells aren't projected on, so their neighbours' counts and shares take in part of that weight.", "The remaining notes are on the crystal's structure and ground state.", "r²SCAN can give a metal moments that are too large, or that the real one lacks, and can choose the wrong order."], "structure": {"cell": {"a": 12.798, "b": 3.506, "c": 5.043, "beta": 100.59}, "sites": [["V", "2a", 0, 0, 0], ["V", "4i", 0.2013, 0, 0.6131], ["Ni", "2c", 0, 0, 0.5], ["Ni", "4i", 0.1976, 0, 0.1001], ["Ni", "4i", 0.4027, 0, 0.7026], ["Ni", "4i", 0.4026, 0, 0.2022]], "relaxed_in": "r²SCAN", "starting_structure": "a calculated one from the Alexandria database"}, "values": {"filled_shells": {"V 3d": {"electrons_per_atom": 4.0, "centre_eV": -2.58, "lower_mark_eV": -4.8, "upper_mark_eV": -0.5}, "Ni 3d": {"electrons_per_atom": 8.8, "centre_eV": -2.49, "lower_mark_eV": -4.2, "upper_mark_eV": -1.0}}, "states_at_the_fermi_level_per_eV_per_atom": 0.64, "mean_states_per_eV_per_atom_in_ranges_from_the_fermi_level": {"−1.5 to 0 eV": 1.16, "−0.3 to 0 eV": 0.64, "0 to 0.3 eV": 0.93, "0 to 1.5 eV": 1.21}, "shares_at_the_fermi_level_percent": {"Ni 3d": 46, "V 3d": 45, "the rest": 9}, "states_at_the_fermi_level_per_eV_per_atom_of_its_element": {"V 3d": 0.96, "Ni 3d": 0.42}}, "ground_state": {"method": "r²SCAN", "program": "our DFT code", "energy_above_hull_meV_per_atom": 58, "magnetic_order": "ferromagnetic"}, "notes_on_the_results": {"notes": ["Within 1.5 eV of the Fermi level the density of states, per eV and atom and averaged over about 0.1 eV, is highest (2.14) at the lower end of that range. Within 1.5 eV of the Fermi level it is lowest (0.58) at −0.10 eV."]}, "run_times": {"this_property": ["Our DFT code, r²SCAN single point with density of states (10 atoms, 847 k-points, 4,693-point k-mesh for the density of states, spin-polarised): 3.0 min on 16 vCPUs (AMD EPYC)."]}}